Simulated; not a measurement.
{"reaction": "AlCl2(dmae) → AlCl2 + dmae", "what": "Loss of dmae from dichloro(2-dimethylaminoethoxo)aluminium as a radical, in the gas", "ligands": {"dmae": "2-dimethylaminoethoxo"}, "about": "Each species is calculated as one uncharged molecule in vacuum, in its lowest form found, whatever its form in a real solid, liquid or vapour. Molecules are chosen to fill series, and some have never been made.", "series": ["Loss of dmae from MCl2(dmae) as a radical, in the gas", "Loss of X from AlCl2X as a radical, in the gas", "Loss of dmae from Al(dmae)Z2 as a radical, in the gas"], "method": {"program": "The DFT code, in Gaussian basis sets, with all electrons and scalar relativity (X2C).", "structures": "Shapes, conformers and spins were searched with the learned potential OrbMol-v2. The lowest few of each spin were then relaxed in PBE0-D3(BJ), which also gave the harmonic vibrations. That used x2c-TZVPPall on C and H, and the energies' basis on other atoms.", "energies": "Single points on those structures, each with a search for lower electronic states, in x2c-TZVPPall (quadruple zeta from K on) with added diffuse functions, and with no counterpoise correction. Open shells are unrestricted, and so is a singlet where that lowers it. Each species has the spin that is lowest in ωB97M-V, which is the main method. ωB97M(2) is a double hybrid.", "CCSD(T)": "On restricted Hartree–Fock orbitals, in x2c-TZVPPall, plus MP2's change on going to x2c-QZVPPall with added diffuse functions. Hf to Hg instead have cc-pwCVTZ-PP and cc-pwCVQZ-PP, with core potentials. The valence is correlated, with any shells just under it, and the rest is frozen. It isn't extrapolated to a complete basis.", "thermal_terms": "An ideal gas at 1 bar, of rigid rotors with PBE0-D3(BJ)'s unscaled harmonic vibrations. The entropy of modes under about 100 cm⁻¹ is damped by Grimme's formula. Only one conformer counts, so entropies and free energies of floppy molecules are rough. All the methods share these terms, and the spin–orbit shift.", "charges_and_bond_orders": "Intrinsic charges and spin populations come from the DFT code's own form of intrinsic atomic orbitals, and bond orders are Wiberg–Mayer indices in similar orbitals.", "spin_orbit_coupling": "Only degenerate radicals' first-order lowering is counted, from their PBE0 orbitals, or for a free atom from the DFT code's built-in PBE atom."}, "check_against_measurements": "This reaction counts as unchecked, as the check had too few cases like it. On 36 measured main-group bond enthalpies (nearly all to H, halogens or alkyls, and none of them to Ga or In), ωB97M-V is off by a mean of 10 kJ/mol (3.1%), and passes the marks that were set beforehand.", "check_of_the_search": "Of 139 random reactions that were searched again, with 2.5 times the effort and other random starts, 0 of 263 species and 2 of 32 saddles came out over 4 kJ/mol lower. The largest fall in a barrier was 41 kJ/mol (13%). The reaction enthalpies moved by a mean of 0.1 kJ/mol (0.04%). That leaves out 1 whose repeat hadn't ended.", "products_less_reactants": {"enthalpy_at_298_K_kJ_per_mol": {"ωB97M-V": 603.3, "PBE0-D3(BJ)": 561.9, "r²SCAN-D4": 546.9, "ωB97M(2)": 603.2, "CCSD(T)": 613.6}, "agreement": "The 5 values agree on its sign. They span 67 kJ/mol, or 11% of ωB97M-V's.", "its_parts_kJ_per_mol": {"ωB97M-V electronic energy": 619.2, "spin–orbit shift": 0.0, "PBE0-D3(BJ) zero-point energy": -19.1, "heating to 298 K": 3.2}, "PBE0-D3(BJ)_entropy_at_298_K_J_per_mol_K": 213, "ωB97M-V_Gibbs_energy_at_1_bar_kJ_per_mol": {"298 K": 540, "500 K": 496, "700 K": 453}, "D3(BJ)_dispersion's_part_of_PBE0's_value_kJ_per_mol": 20.4}, "the_broken_bond_in_PBE0-D3(BJ)": {"ligand": "dmae", "binds": "by 2 of its 2 possible donor atoms", "distances_Å": {"Al–O": 1.726, "Al–N": 2.017}, "sum_of_those_bonds'_orders": 1.04, "ligand's_intrinsic_charge_e": -0.27, "ligand's_Bader_charge_e": -0.81, "electronic_energy_to_part_the_unrelaxed_fragments_kJ_per_mol": 619, "their_relaxation_afterwards_kJ_per_mol": {"the rest": -1, "the ligand": -41}}, "ceilings_on_the_rate": {"method": "A rough ceiling, as no path was searched: the equilibrium constant, times the rate at which the two products would rejoin if every collision of hard spheres 5 Å across did so, and at most kT/h. A barrier to rejoining, a change of spin or the need to line up makes the real rate lower, perhaps by powers of ten. It's the forward rate alone, in the high-pressure limit, so a small molecule at a reactor's pressure can be far slower, and a surface far faster. The rates aren't checked against measurements, and an error of 10 kJ/mol changes one 8-fold at 300 °C. The methods share their entropies, whose error can be tenfold too, and isn't in the spread.", "200 °C": {"log10_of_the_rate_per_s": {"ωB97M-V": -45.7, "PBE0-D3(BJ)": -41.1, "r²SCAN-D4": -39.4, "ωB97M(2)": -45.6, "CCSD(T)": -46.8}, "spread_across_methods_in_powers_of_ten": 7.4, "in_ωB97M-V": {"set_by": "the products' parting", "ΔH_kJ_per_mol": 602, "log10_of_the_prefactor_of_exp(−ΔH/RT)_per_s": 20.8}}, "300 °C": {"log10_of_the_rate_per_s": {"ωB97M-V": -34.1, "PBE0-D3(BJ)": -30.3, "r²SCAN-D4": -28.9, "ωB97M(2)": -34.0, "CCSD(T)": -35.0}, "spread_across_methods_in_powers_of_ten": 6.1, "in_ωB97M-V": {"set_by": "the products' parting", "ΔH_kJ_per_mol": 602, "log10_of_the_prefactor_of_exp(−ΔH/RT)_per_s": 20.8}}, "400 °C": {"log10_of_the_rate_per_s": {"ωB97M-V": -25.9, "PBE0-D3(BJ)": -22.7, "r²SCAN-D4": -21.5, "ωB97M(2)": -25.9, "CCSD(T)": -26.7}, "spread_across_methods_in_powers_of_ten": 5.2, "in_ωB97M-V": {"set_by": "the products' parting", "ΔH_kJ_per_mol": 600, "log10_of_the_prefactor_of_exp(−ΔH/RT)_per_s": 20.7}}}, "species": [{"species": "AlCl2(dmae)", "name": "dichloro(2-dimethylaminoethoxo)aluminium", "formula": "C4H10AlCl2NO", "spin": "singlet", "starts_relaxed": {"by the learned potential": 24, "by DFT, until clearly higher": 1}, "in_PBE0-D3(BJ)": {"bonds_to_the_centre": [{"ligand": "Cl", "count": 2, "distances_Å": {"Al–Cl": 2.112}, "bond_order": 0.87, "relaxed_force_constant_N_per_m": 233, "ligand's_intrinsic_charge_e": -0.41}, {"ligand": "dmae", "count": 1, "binds": "by 2 of its 2 possible donor atoms", "distances_Å": {"Al–O": 1.726, "Al–N": 2.017}, "sum_of_those_bonds'_orders": 1.04, "ligand's_intrinsic_charge_e": -0.27}], "angles_degrees": {"Cl–Al–Cl": [114], "Cl–Al–N": [106, 108], "Cl–Al–O": [117, 119], "N–Al–O": [90]}, "centre's_charge_e": {"intrinsic": 1.1, "Bader": 2.47}, "dipole_moment_D": 6.74, "highest_filled_level_eV": -7.75, "orbital_gap_eV": 7.21, "zero_point_energy_kJ_per_mol": 394.5, "entropy_at_298_K_J_per_mol_K": 432, "strongest_harmonic_infrared_bands_[cm⁻¹,km/mol]": [[561, 168], [753, 114], [1157, 151], [1501, 73], [2997, 67]], "atoms_Å": "Al 0.000 0.000 0.000; Cl 0.316 -0.025 -2.088; Cl 1.755 0.381 1.128; O -1.132 -1.112 0.679; C -2.175 -0.528 1.394; C -1.870 0.948 1.647; N -1.256 1.521 0.424; C -0.634 2.820 0.700; C -2.258 1.665 -0.644; H -2.312 -1.023 2.362; H -3.122 -0.635 0.848; H -2.757 1.522 1.932; H -1.124 1.036 2.440; H 0.117 2.706 1.478; H -0.148 3.184 -0.204; H -1.391 3.544 1.017; H -1.778 2.059 -1.536; H -3.052 2.344 -0.319; H -2.687 0.694 -0.887"}}, {"species": "AlCl2", "name": "aluminium dichloride", "formula": "AlCl2", "spin": "doublet", "⟨S²⟩_in_ωB97M-V": 0.751, "starts_relaxed": {"by the learned potential": 8, "by DFT, until clearly higher": 3}, "in_PBE0-D3(BJ)": {"bonds_to_the_centre": [{"ligand": "Cl", "count": 2, "distances_Å": {"Al–Cl": 2.101}, "bond_order": 1.0, "relaxed_force_constant_N_per_m": 241, "ligand's_intrinsic_charge_e": -0.36}], "angles_degrees": {"Cl–Al–Cl": [119]}, "centre's_charge_e": {"intrinsic": 0.72, "Bader": 1.63}, "centre's_intrinsic_spin_population": 0.83, "dipole_moment_D": 1.49, "highest_filled_level_eV": -6.72, "orbital_gap_eV": 3.38, "zero_point_energy_kJ_per_mol": 7.0, "entropy_at_298_K_J_per_mol_K": 290, "strongest_harmonic_infrared_bands_[cm⁻¹,km/mol]": [[144, 7], [456, 46], [571, 169]], "atoms_Å": "Al 0.000 0.000 0.000; Cl 0.997 0.455 -1.792; Cl 0.917 -1.303 1.369"}}, {"species": "dmae", "name": "2-dimethylaminoethoxyl radical", "formula": "C4H10NO", "smiles": "CN(C)CC[O]", "spin": "doublet", "⟨S²⟩_in_ωB97M-V": 0.758}], "run_times": ["search over shapes, conformers and spins, with the learned potential OrbMol-v2, 3 runs (3 to 19 atoms): 9 to 69 s each on 4 vCPUs (AMD EPYC).", "PBE0-D3(BJ) relaxations and vibrations, in the DFT code (19 atoms): 232 s on 8 vCPUs (AMD EPYC).", "single points in four functionals, with PBE0's charges and bond orders, in the DFT code (19 atoms): 138 s on 8 vCPUs (AMD EPYC).", "PBE0-D3(BJ) relaxations and vibrations, in the DFT code, 2 runs (3 to 16 atoms): 31 to 90 s each on 4 vCPUs (AMD EPYC).", "single points in four functionals, with PBE0's charges and bond orders, in the DFT code, 2 runs (3 to 16 atoms): 10 to 119 s each on 4 vCPUs (AMD EPYC).", "CCSD(T) in a triple-zeta basis, and MP2 in a quadruple-zeta one, in the DFT code, 2 runs (16 to 19 atoms): 584 to 837 s each on 16 vCPUs (AMD EPYC).", "CCSD(T) in a triple-zeta basis, and MP2 in a quadruple-zeta one, in the DFT code (3 atoms): 8 s on 4 vCPUs (AMD EPYC).", "PBE0-D3(BJ) single points of the two unrelaxed fragments, in the DFT code (16 atoms): 16 s on 4 vCPUs (AMD EPYC)."]}